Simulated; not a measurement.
{"formula": "Sr2Al2SiO7", "space_group": "P2_1", "property": "Seebeck coefficient against doping and temperature", "of": {"carriers": "holes"}, "method": {"name": "Boltzmann equation at a constant relaxation time, on HSE06's bands with spin–orbit coupling, as our own script fitted them to its levels and r²SCAN's", "program": "The DFT code and BoltzTraP2 26.3.1", "known_error": "In our only tests with gaps over 1 eV in r²SCAN, on three oxides and TiCoSb, whose gaps reach 2.2 eV, it fell short of all 14 measured coefficients, typically by a third."}, "notes": ["BoltzTraP2 interpolated the bands from 128 k-points that symmetry leaves distinct, and misses further points near the edges by about 2 meV.", "Each mass is that of one parabolic band with as many holes and the same conductivity or Seebeck coefficient.", "The values without an axis are for grains of all orientations side by side. In so low a symmetry the axes are the conductivity's principal ones, which are found anew at each doping and temperature.", "While one sign of carrier conducts, the coefficient depends on how the relaxation time changes with energy, and not on its length. The second set of values has scattering in proportion to the density of states, which in doped crystals missed measurements by more, nearly always falling short, and sometimes had the wrong sign.", "Doping only moves the Fermi level in the static crystal's bands, which is crude at 10²¹ per cm³. Phonon drag and polarons are left out, and whether the crystal can be so doped or so heated isn't calculated.", "The remaining notes are on the crystal's structure and ground state.", "The gap in r²SCAN is typically 20 to 30% too narrow, by our tests."], "caution": "Some of these results are doubtful; see the notes after them.", "values": {"net_doping_per_cm3": [1e+18, 1e+19, 1e+20, 1e+21], "seebeck_coefficient_microvolt_per_K": {"300 K": [718, 520, 323, 139], "600 K": [781, 582, 384, 186], "900 K": [810, 612, 413, 214]}, "seebeck_coefficient_with_scattering_by_density_of_states_microvolt_per_K": {"300 K": [650, 452, 258, 89], "600 K": [742, 544, 346, 156], "900 K": [790, 591, 393, 199]}, "seebeck_coefficient_by_axis_microvolt_per_K": {"best conducting": {"300 K": [717, 519, 323, 144], "600 K": [786, 587, 389, 192], "900 K": [811, 613, 414, 214]}, "second": {"300 K": [723, 525, 328, 132], "600 K": [772, 573, 375, 174], "900 K": [806, 608, 409, 211]}, "third": {"300 K": [684, 486, 292, 131], "600 K": [787, 589, 392, 202], "900 K": [831, 633, 435, 239]}}, "conductivity_over_relaxation_time_1e18_per_ohm_m_s": {"300 K": [0.0048, 0.048, 0.47, 4.1], "600 K": [0.0031, 0.031, 0.31, 2.8], "900 K": [0.0023, 0.023, 0.23, 2.1]}, "conductivity_over_relaxation_time_by_axis_1e18_per_ohm_m_s": {"best conducting": {"300 K": [0.0083, 0.083, 0.82, 7.0], "600 K": [0.0056, 0.056, 0.56, 5.1], "900 K": [0.0041, 0.041, 0.41, 3.8]}, "second": {"300 K": [0.0053, 0.053, 0.53, 4.8], "600 K": [0.0034, 0.034, 0.33, 2.9], "900 K": [0.0024, 0.024, 0.23, 2.1]}, "third": {"300 K": [0.00074, 0.0074, 0.07, 0.49], "600 K": [0.00044, 0.0044, 0.043, 0.39], "900 K": [0.00034, 0.0034, 0.034, 0.32]}}, "fermi_level_below_the_valence_band_top_eV": {"300 K": [-0.15, -0.09, -0.03, 0.04], "600 K": [-0.37, -0.25, -0.13, 0.0], "900 K": [-0.6, -0.43, -0.25, -0.06]}, "conductivity_mass_in_electron_masses": {"300 K": [5.9, 5.9, 6.0, 6.9], "600 K": [9.0, 9.0, 9.1, 10], "900 K": [12, 12, 12, 14]}, "seebeck_mass_in_electron_masses": {"300 K": [5.7, 5.7, 5.7, 5.5], "600 K": [4.6, 4.6, 4.6, 4.3], "900 K": [3.9, 3.9, 3.9, 3.6]}, "highest_power_factor_over_relaxation_time_1e10_W_per_m_K2_s": {"300 K": 8.3, "600 K": 9.7, "900 K": 9.6}, "doping_at_that_power_factor_per_cm3": {"300 K": 7e+20, "600 K": 9e+20, "900 K": 1e+21}, "seebeck_coefficient_at_that_power_factor_microvolt_per_K": {"300 K": 171, "600 K": 193, "900 K": 214}, "gap_of_these_bands_eV": 5.98}, "structure": {"cell": {"a": 5.268, "b": 7.836, "c": 7.846, "beta": 89.62}, "sites": [["Sr", "2a", 0.0042, 0, 0.0976], ["Sr", "2a", 0.0164, 0.6779, 0.4224], ["Al", "2a", 0.4669, 0.4763, 0.6074], ["Al", "2a", 0.499, 0.3344, 0.2466], ["Si", "2a", 0.4571, 0.1924, 0.8915], ["O", "2a", 0.2077, 0.9774, 0.388], ["O", "2a", 0.2392, 0.6932, 0.1045], ["O", "2a", 0.3141, 0.6655, 0.6788], ["O", "2a", 0.3186, 0.42, 0.4139], ["O", "2a", 0.3196, 0.2529, 0.0718], ["O", "2a", 0.3274, 0.0066, 0.8467], ["O", "2a", 0.3386, 0.3222, 0.7499]], "relaxed_in": "r²SCAN", "starting_structure": "a calculated one from the Materials Project"}, "ground_state": {"method": "r²SCAN", "program": "dft", "energy_above_hull_meV_per_atom": 0, "magnetic_order": "none"}, "notes_on_the_results": {"notes": ["The holes are so heavy that they may hop rather than move in bands, which the calculation assumes.", "The bands are r²SCAN's, corrected by a fit to HSE06's own levels at 39 k-points. Near the edges the fit misses a point that is left out of it by about 2 meV, on average.", "The bands have a gap of 5.98 eV, against a gap of 4.96 eV in r²SCAN with spin–orbit coupling.", "Within 0.3 eV of their top, the valence bands have maxima at the zone-boundary point k = (0.5, 0, 0) (one valley), at the zone-boundary point k = (0.5, 0, 0.5) (one valley, in one spin–orbit branch, 0.05 eV lower), at the zone-boundary point k = (0.5, 0, 0) (one valley, in one spin–orbit branch, 0.06 eV lower) and at a point near k = (0.49, 0.23, 0.48) (2 valleys, 0.27 eV lower). Here k is in the reciprocal axes of the conventional cell. Valleys with a barrier of under 15 meV between them count as one. Where the coupling parts the spins, a valley that is named for a point may lie beside it.", "The highest power factor is sought among the dopings of 10¹⁷ to 10²¹ per cm³ that give the coefficient the carriers' own sign, and leave the Fermi level within 0.5 eV of the gap. At 900 K it is still rising at one of those limits."]}, "run_times": {"this_property": ["r²SCAN+SOC single point with band energies, 4 runs (24 atoms, 24 k-points): from 20 s (bands at 9 k-points) to 68 s (bands at 82 k-points) on 16 vCPUs (AMD EPYC), summing to 2.7 min.", "Gaussian-process model of a hybrid's correction to the bands, 3 runs: 1 to 2 s each on 4 vCPUs (Intel Xeon), summing to 4 s.", "HSE06+SOC single point with band energies, 3 runs (24 atoms, 16 k-points, light settings): from 1.8 min (bands at 9 k-points) to 2.4 min (bands at 12 k-points) on 32 vCPUs (AMD EPYC), summing to 6.0 min.", "BoltzTraP2, band interpolation and Boltzmann transport (24 atoms, 26 bands, 128 irreducible k-points): 6 s on 4 vCPUs (Intel Xeon).", "BoltzTraP2, band interpolation and search for valleys (24 atoms, 26 bands, 128 irreducible k-points): 2 s on 4 vCPUs (Intel Xeon).", "Together these used 3.9 vCPU-hours."]}}